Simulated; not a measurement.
{"formula": "P2O5", "space_group": "Fdd2", "property": "phonon spectrum", "method": {"name": "harmonic phonons by finite displacements in r²SCAN", "program": "The DFT code for the forces and phonopy 4.13 for the interpolation, with our own scripts for the force constants and sums", "known_error": "In our tests of r²SCAN on insulators without moments, the highest optical frequency at Γ, without any longitudinal shift, was typically 1.3% from the measured one (91 crystals) and the entropy at 298 K 1.2% (62), with nine in ten within about 6 and 4%, but one soft polar mode was 30% too low."}, "notes": ["The force constants are from frozen waves at 8 distinct wavevectors, on a superlattice that is at least 10 Å across.", "The LO–TO splitting is from Born charges and ε∞ found by perturbation theory with r²SCAN.", "The optical frequencies at Γ are without the shift of the longitudinal modes.", "The sums over the modes are given whether or not the crystal survives to each temperature, and leave out anharmonicity and thermal expansion.", "An instability between the calculated wavevectors could be missed, as could a weak one to a uniform strain.", "The Debye temperature is that of a Debye spectrum with the same mean frequency, and can lie far from the usual one, which rests on the sound waves.", "The dispersion's lines are in the reciprocal axes of the conventional cell, and run from Γ up to the wave that doubles the primitive cell. A point with * is interpolated, which is least sure for the lowest branches, and can make a real mode imaginary. At ζ = 0 the longitudinal modes have their shift for that direction.", "Wavevectors q are in the reciprocal axes of the conventional cell. After ≡ comes the shortest equivalent one.", "The remaining notes are on the crystal's structure and ground state.", "A real form can lie above another if it is made at high pressure or temperature. DFT can also misrank two forms, as r²SCAN puts rutile above anatase, and hcp Co above bcc.", "The gap in r²SCAN is typically 20 to 30% too narrow, by our tests."], "values": {"has_imaginary_modes": false, "highest_frequency_cm-1": 1410, "optical_frequencies_at_gamma_cm-1": [85, 129, 131, 136, 145, 152, 158, 208, 232, 239, 286, 318, 345, 356, 399, 439, 445, 456, 479, 497, 520, 527, 581, 669, 693, 760, 793, 815, 817, 904, 943, 946, 1071, 1117, 1164, 1340, 1349, 1352, 1362], "highest_longitudinal_frequency_at_gamma_cm-1": 1410, "frequencies_at_zone_boundary_cm-1": {"q = (0, 1, 0)": [41, 41, 81, 81, 127, 127, 147, 147, 179, 179, 188, 188, 261, 261, 341, 341, 371, 371, 455, 455, 481, 481, 515, 515, 559, 559, 681, 681, 789, 789, 811, 811, 944, 944, 1070, 1070, 1149, 1149, 1350, 1350, 1358, 1358], "q = (1/2, 1/2, 1/2)": [58, 78, 95, 116, 124, 131, 153, 163, 179, 186, 224, 234, 258, 302, 325, 338, 360, 400, 410, 435, 461, 479, 513, 523, 542, 555, 680, 719, 720, 798, 806, 825, 908, 944, 985, 1123, 1127, 1138, 1343, 1349, 1357, 1395], "q = (1, 0, 0)": [85, 85, 103, 103, 139, 139, 177, 177, 190, 190, 259, 259, 300, 300, 317, 317, 376, 376, 398, 398, 496, 496, 513, 513, 558, 558, 692, 692, 744, 744, 823, 823, 913, 913, 1105, 1105, 1135, 1135, 1349, 1349, 1362, 1362], "q = (0, 0, 1) ≡ (1, 1, 0)": [95, 95, 108, 108, 125, 125, 154, 154, 222, 222, 233, 233, 293, 293, 336, 336, 370, 370, 426, 426, 461, 461, 532, 532, 549, 549, 712, 712, 726, 726, 826, 826, 911, 911, 1107, 1107, 1133, 1133, 1351, 1351, 1360, 1360]}, "dispersion_cm-1": {"(ζ, 0, 0)": {"ζ = 0": [0, 0, 0, 86, 129, 132, 136, 145, 152, 158, 208, 232, 239, 286, 331, 345, 356, 399, 439, 445, 479, 497, 516, 520, 534, 581, 679, 693, 760, 793, 815, 817, 904, 946, 1045, 1117, 1121, 1164, 1340, 1352, 1362, 1369], "ζ = 1/2": [62, 69, 93, 101, 115, 150, 153, 163, 193, 197, 218, 241, 252, 279, 330, 342, 344, 371, 430, 436, 491, 507, 508, 524, 550, 556, 673, 711, 729, 787, 818, 819, 906, 930, 1068, 1126, 1129, 1144, 1344, 1353, 1357, 1368], "ζ = 1": [85, 85, 103, 103, 139, 139, 177, 177, 190, 190, 259, 259, 300, 300, 317, 317, 376, 376, 398, 398, 496, 496, 513, 513, 558, 558, 692, 692, 744, 744, 823, 823, 913, 913, 1105, 1105, 1135, 1135, 1349, 1349, 1362, 1362]}, "(0, ζ, 0)": {"ζ = 0": [0, 0, 0, 85, 129, 131, 136, 145, 152, 158, 214, 232, 239, 286, 318, 355, 356, 399, 444, 456, 477, 479, 520, 527, 529, 581, 669, 693, 760, 803, 815, 817, 943, 946, 1070, 1071, 1133, 1164, 1349, 1351, 1352, 1362], "ζ = 1/2*": [20, 36, 69, 78, 125, 131, 138, 147, 153, 167, 204, 224, 244, 274, 339, 348, 349, 394, 446, 458, 478, 480, 517, 522, 541, 575, 672, 690, 769, 803, 812, 814, 943, 946, 1070, 1071, 1138, 1160, 1349, 1351, 1354, 1361], "ζ = 1": [41, 41, 81, 81, 127, 127, 147, 147, 179, 179, 188, 188, 261, 261, 341, 341, 371, 371, 455, 455, 481, 481, 515, 515, 559, 559, 681, 681, 789, 789, 811, 811, 944, 944, 1070, 1070, 1149, 1149, 1350, 1350, 1358, 1358]}, "(0, 0, ζ)": {"ζ = 0": [0, 0, 0, 85, 130, 131, 136, 145, 152, 158, 208, 232, 239, 286, 318, 345, 356, 421, 439, 445, 456, 479, 497, 521, 527, 581, 669, 711, 760, 793, 815, 827, 904, 943, 999, 1071, 1117, 1164, 1340, 1349, 1352, 1410], "ζ = 1/2*": [60, 80, 86, 102, 140, 144, 145, 166, 209, 211, 212, 241, 253, 262, 312, 326, 357, 422, 427, 441, 441, 479, 513, 527, 540, 554, 685, 708, 737, 773, 822, 829, 907, 925, 1026, 1085, 1129, 1146, 1342, 1350, 1361, 1396], "ζ = 1": [95, 95, 108, 108, 125, 125, 154, 154, 222, 222, 233, 233, 293, 293, 336, 336, 370, 370, 426, 426, 461, 461, 532, 532, 549, 549, 712, 712, 726, 726, 826, 826, 911, 911, 1107, 1107, 1133, 1133, 1351, 1351, 1360, 1360]}}, "density_of_states": {"bin_width_cm-1": 100, "percent_of_modes": [7, 16, 10, 10, 10, 10, 3, 6, 5, 5, 3, 6, 0, 9, 0]}, "mean_frequency_cm-1": 569, "mean_frequency_by_element_cm-1": {"P": 631, "O": 544}, "debye_temperature_of_the_mean_frequency_K": 1092, "widest_gap_cm-1": 176, "branch_groups": [{"branches": 26, "range_cm-1": [0, 581], "kinetic_energy_percent": {"O": 76, "P": 24}}, {"branches": 6, "range_cm-1": [669, 829], "kinetic_energy_percent": {"P": 53, "O": 47}}, {"branches": 2, "range_cm-1": [904, 946], "kinetic_energy_percent": {"O": 81, "P": 19}}, {"branches": 4, "range_cm-1": [985, 1164], "kinetic_energy_percent": {"O": 84, "P": 16}}, {"branches": 4, "range_cm-1": [1340, 1410], "kinetic_energy_percent": {"O": 60, "P": 40}}], "zero_point_energy_meV_per_atom": 105.8, "vibrational_free_energy_meV_per_atom": {"50 K": 106, "100 K": 104, "200 K": 97, "298 K": 84, "600 K": 17, "1000 K": -122}, "vibrational_entropy_J_per_K_mol_atoms": {"50 K": 1.2, "100 K": 4.0, "200 K": 9.8, "298 K": 15.0, "600 K": 27.5, "1000 K": 38.7}, "isochoric_heat_capacity_J_per_K_mol_atoms": {"50 K": 2.4, "100 K": 6.0, "200 K": 11.2, "298 K": 14.8, "600 K": 20.6, "1000 K": 23.1}, "isochoric_specific_heat_at_298_K_J_per_g_K": 0.73, "mean_on_site_force_constant_N_per_m": {"P": 1025, "O": 427}, "rms_displacement_along_one_axis_at_298_K_Å": {"P": 0.087, "O": 0.115}, "rms_displacement_along_one_axis_at_0_K_Å": {"P": 0.043, "O": 0.062}, "rms_displacement_by_axis_at_298_K_Å": {"P": {"a": 0.079, "b": 0.08, "c": 0.101}, "O": {"a": 0.111, "b": 0.116, "c": 0.118}}}, "measured": ["Measured on P2O5 (amorphous): Debye temperature 307 K (from elastic constants).", "Measured: heat capacity 204.8 J/(mol K) for P4O10 (orthorhombic, 298 K).", "Measured: heat capacity 204.8 J/(mol K) for P4O10, or 14.63 J/(K·mol of atoms) (orthorhombic, 298 K).", "Measured on P4O10 (phase not stated): standard entropy 228.9 J/(mol K) (298 K).", "Measured on P4O10 (phase not stated): standard entropy 228.9 J/(mol K), or 16.35 J/(K·mol of atoms) (298 K).", "Measured on P4O10 (phase not stated): standard entropy 228 J/(mol K) (298 K)."], "structure": {"cell": {"a": 8.137, "b": 16.367, "c": 5.32}, "sites": [["P", "16b", 0.0802, 0.0753, 0], ["O", "8a", 0, 0, 0.1431], ["O", "16b", 0.0709, 0.3637, 0.4746], ["O", "16b", 0.0842, 0.3062, 0.0188]], "relaxed_in": "r²SCAN", "starting_structure": "a measured one from the Crystallography Open Database"}, "ground_state": {"method": "r²SCAN", "program": "dft", "energy_above_hull_meV_per_atom": 7, "magnetic_order": "none"}, "notes_on_the_results": {"notes": ["The zone's boundary is listed only where a wave doubles the cell. The softest mode there has 60% of its kinetic energy on O and 40% on P. O moves furthest.", "The remaining notes are on the crystal's structure and ground state.", "The crystal lies 7 meV per atom above another structure of this formula, a measured one (COD 2003536) in space group Pnma, whose strongest bonds, judged by their lengths, form layers."]}, "run_times": {"this_property": ["r²SCAN single point, 25 runs (14 atoms, 96 k-points): 19 to 41 s each on 4 vCPUs (Intel Xeon), summing to 13 min.", "r²SCAN single point, 118 runs: from 6 s (28 atoms, 48 k-points) to 45 s (56 atoms, 24 k-points) on 16 vCPUs, summing to 29 min.", "r²SCAN DFPT permittivity and Born charges with their ground state (14 atoms, 48 k-points, further k-points of its own for the field's response): 8 s on 16 vCPUs (AMD EPYC).", "phonopy, phonon spectrum and thermal properties from given force constants (14 atoms): 6 s on 4 vCPUs (AMD EPYC).", "phonopy, phonon density of states from given force constants (14 atoms): 4 s on 4 vCPUs (AMD EPYC).", "phonopy, phonon dispersion from given force constants (14 atoms): 2 s on 4 vCPUs (AMD EPYC).", "Together these used 8.5 vCPU-hours."]}}